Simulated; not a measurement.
{"formula": "CuGaBrCl3", "space_group": "P1", "property": "lattice thermal conductivity", "of": {"temperature_K": 600}, "method": {"name": "the phonons' Boltzmann equation with three-phonon, four-phonon and isotope scattering, and wave-like tunnelling between branches, on forces from r²SCAN+rVV10", "program": "The DFT code, phono3py 4.13 and FourPhonon 1.3, with our own scripts for the force constants", "known_error": "In our tests near 300 K, some in PBEsol, crystals that were too anharmonic for this method or had imaginary modes came out at 0.3 to 4 times the measured value."}, "notes": ["Br and Cl are ordered here on sites with like surroundings, over which a real sample may mix them at random. The conductivity is the ordered model's. Scattering by disorder is left out, so the disordered alloy's may be several times lower, above all where it mixes unlike masses.", "An element's sites are numbered in the order in which the structure lists them.", "Wavevectors q are in the reciprocal axes of the conventional cell.", "The remaining notes are on the crystal's structure and ground state.", "r²SCAN binds monovalent Cu in halides too weakly against divalent Cu and the metal, by 0.3 to 0.5 eV for each Cu atom in our tests against measurement. So it makes the real CuCl, CuBr and CuI unstable, and halides with less Cu too stable.", "r²SCAN+rVV10 puts Cu's and Ag's filled d levels too high, so such a compound's gap is typically 1 to 2 eV too narrow, and can close."], "caution": "Some of these results are doubtful; see the notes after them.", "structure": {"cell": {"a": 5.367, "b": 5.351, "c": 6.341, "alpha": 65.41, "beta": 66.13, "gamma": 90.4}, "sites": [["Cu", "1a", 0, 0, 0], ["Ga", "1a", 0.7646, 0.2513, 0.4912], ["Br", "1a", 0.3955, 0.8615, 0.7453], ["Cl", "1a", 0.1255, 0.1408, 0.2469], ["Cl", "1a", 0.6435, 0.6071, 0.2458], ["Cl", "1a", 0.8793, 0.3727, 0.7369]], "relaxed_in": "r²SCAN+rVV10", "starting_structure": "a calculated one from the Open Quantum Materials Database"}, "values": {"conductivity_W_per_m_K": null}, "ground_state": {"method": "r²SCAN+rVV10", "program": "dft", "energy_above_hull_meV_per_atom": 2, "magnetic_order": "none"}, "notes_on_the_results": {"notes": ["The conductivity isn't settled, since in displacements as large as thermal motion's at 600 K the cubic forces are 32.4% of the harmonic ones, and we trust force constants of the lattice at rest only up to 30%. The fitted force constants give no imaginary phonon.", "Its phonons' widths are on average 20.3% of their frequencies, counting none as over 100%, where we trust this perturbation theory only up to 8%. Without four-phonon scattering, whose calculated rates are unsure once they are so high, the mean width would be 7.6%. The solution itself came to 0.47 W/(m K), as a mean over directions. That and the figures below may be far off, and count as no values. In our tests, crystals that were too anharmonic mostly came out at 0.4 to 0.9 times their measured conductivities, but CuI at 4 times. The force constants were fitted to the forces in 296 randomly displaced supercells, with Born charges found by perturbation theory with r²SCAN.", "By direction, the solution came to 0.39 W/(m K) along a, 0.40 along b and 0.53 along c, and its principal values are 0.38, 0.41 and 0.61. The lowest lies 35° from a.", "The heat capacity is 1.65 MJ/(m³ K). In displacements as large as classical thermal motion's, the cubic forces are 32% of the harmonic ones. The strongest bonds set that figure, which says little of a loosely held atom. Over all the modes, most of which carry little heat, the phonons' widths are on average 20.3% of their frequencies, and would be 7.6% without four-phonon scattering. Four-phonon collisions make 34% of the scattering of those that carry the heat.", "Half of the heat is carried by phonons below 25 cm⁻¹, and nine tenths below 43, in a spectrum that reaches 377 and whose widest gap runs from 268 to 334. Half is carried by free paths of over 7.3 nm, in modes that hold 0.71% of the heat capacity. Half is carried by phonons that are faster than 1.7 km/s, and half by those that live longer than 3.7 ps. These medians follow whichever modes still carry the heat, so more scattering can raise them.", "By frequency, in steps of 10 cm⁻¹ from zero, the shares of the heat are 10, 28, 25, 23, 9 and 1%, with 4% above 60. By branch, counted from the lowest at each wavevector, the first 6 carry 38, 32, 25, 1, 1 and 1%, and the other 12 together 2%.", "These are the 8 modes with the largest shares of the heat on this mesh of 2,145 wavevectors, each with its number of equivalent wavevectors, its frequency, speed and lifetime, and their joint share: branch 3 at q = (1/13, 0, 0), ×2, 15 cm⁻¹, 3.0 km/s, 13 ps, 1.9%; branch 3 at q = (0, 0, 1/11), ×2, 18 cm⁻¹, 3.0 km/s, 13 ps, 1.9%; branch 1 at q = (1/13, 0, 0), ×2, 8 cm⁻¹, 2.2 km/s, 22 ps, 1.8%; branch 3 at q = (0, 1/15, 0), ×2, 14 cm⁻¹, 3.1 km/s, 12 ps, 1.6%; branch 1 at q = (0, 1/15, 0), ×2, 7 cm⁻¹, 1.8 km/s, 31 ps, 1.5%; branch 3 at q = (0, 1/15, 1/11), ×2, 17 cm⁻¹, 3.0 km/s, 9.3 ps, 1.4%; branch 3 at q = (1/13, 0, 1/11), ×2, 19 cm⁻¹, 3.2 km/s, 7.0 ps, 1.2%; branch 2 at q = (1/13, 0, 0), ×2, 10 cm⁻¹, 2.1 km/s, 16 ps, 1.2%. The modes nearest Γ also stand for the longer waves that the mesh misses, so their shares, and those of the lowest frequencies, depend on the mesh. The four-phonon rates are sampled at random, so the lifetime and share of a mode that is scattered mostly that way can be far off.", "It would be 40% higher without four-phonon scattering, the same with one isotope of each element, and the same by relaxation times. Tunnelling between modes gives 38% of it, or 0.18 W/(m K), which is left out of the shares of the heat above. Our own correction for the longest sound waves, which phono3py's mesh samples poorly, gives 8% of the conductivity. In grains of 100 nm, whose walls scatter every phonon, it is 0.43 W/(m K), or 91% as much. That includes 0.18 W/(m K) of tunnelling, which was calculated again with the walls' scattering added to the modes' widths. Of the heat in those grains, tunnelling aside, half is carried below 27 cm⁻¹ and nine tenths below 44, and the lowest three branches carry 95%. With tunnelling, the conductivity within such a grain is 0.36 W/(m K) along a, 0.37 along b and 0.49 along c. Tunnelling isn't calculated again for the mean values without four-phonon scattering and with one isotope of each element, but is held at 0.18 W/(m K).", "By the fitted force constants, the lowest optical mode at Γ is 55 cm⁻¹, with 41% of its kinetic energy on Br, 33% on Cu and 25% on Cl (19% on Cl3); and the lowest mode of the waves that double the cell, at q = (1/2, 0, 1/2), is 29 cm⁻¹, with 29% of its kinetic energy on Br, 29% on Cu, 23% on Cl (13% on Cl2) and 19% on Ga. Under 40 cm⁻¹ the fit can be off by tens of cm⁻¹, and can hide a weak instability. A mode can be low because its atoms are heavy, so these shares needn't show which atom is held most loosely.", "At 600 K its phonons are strongly damped. Heat then also shifts their frequencies, which is left out, and can change the value by a third or more.", "A separate calculation of its harmonic spectrum, by frozen waves, found no imaginary mode at its own wavevectors."]}, "run_times": {"this_property": ["Drawing of randomly displaced supercells: 2 s on 4 vCPUs (AMD EPYC).", "r²SCAN+rVV10 single point, 296 runs: from 9 s (18 atoms, 4 k-points) to 43 s (30 atoms, 2×2×2 k-mesh) on 4 vCPUs (Intel Xeon), summing to 97 min.", "r²SCAN+rVV10 single point, 4 runs (30 atoms): from 10 s (9 k-points) to 15 s (12 k-points) on 16 vCPUs (Intel Xeon), summing to 47 s.", "r²SCAN DFPT permittivity and Born charges with their ground state (6 atoms, 120 k-points, further k-points of its own for the field's response): 24 s on 16 vCPUs (Intel Xeon).", "phono3py and FourPhonon, phonon Boltzmann transport with three-phonon scattering and randomly sampled four-phonon processes, after a fit of force constants to given forces (6 atoms, 2,145 three-phonon q-points): 8.5 min on 16 vCPUs (Intel Xeon).", "Together these used 9.1 vCPU-hours."]}}